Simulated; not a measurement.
{"formula": "Rb2ScPuO6", "space_group": "Fm-3m", "property": "magnetic ground state among collinear orders", "method": {"name": "r²SCAN", "program": "dft", "known_error": "On compounds of Ce, Yb and the actinides in our tests, it told rightly whether a magnet has a net moment or is an antiferromagnet in 29 of 41, and gave moments to 30 of 43 that have no magnetic order."}, "notes": ["The moments are spins alone, and a site's is that within a sphere whose radius is about 0.4 of its atom's shortest bond.", "The values with spin–orbit coupling rest on a further run, with no atom moved and the spins started along c. All the others leave it out. A small change in an actinide's spin doesn't show that the coupling matters little.", "A partly filled 5f shell has several states in r²SCAN, and a calculation can end in one that is up to 0.1 eV per atom above the lowest, with another gap and another ranking of the magnetic orders.", "The moments on plutonium are the spins alone, without the orbital moment, which opposes the spin and is usually as large or larger. The real moments on plutonium, and their order, may be quite different, or they may vanish.", "r²SCAN puts the filled 5f levels of plutonium too high and the empty ones too low, so the real gap may be much wider than r²SCAN's, as it was by 1.5 to 2 eV in our tests of three dioxides.", "With spin–orbit coupling a gap in r²SCAN is usually too narrow, so it needn't be nearer the real one than the gap without."], "caution": "Some of these results are doubtful; see the notes after them.", "values": {"magnetic_order": "antiferromagnetic", "kind_of_order_is_decided_in_this_method": true, "net_moment_μB_per_formula_unit": 0.0, "site_moments_μB": {"Pu": [1.19, -1.19], "O": [0.06, -0.06]}, "with_spin_orbit": {"sizes_of_spin_moments_μB": {"Pu": 1.09}}, "without_it_on_the_same_k_points": {"sizes_of_spin_moments_μB": {"Pu": 1.19}}, "list_of_orders": [{"order": "the ground state's order (spins opposed in half of the Pu–Pu pairs at 5.89 Å)", "energy_meV_per_magnetic_atom": -2.6}, {"order": "parallel spins", "energy_meV_per_magnetic_atom": 0}, {"order": "spins opposed in 2/3 of the Pu–Pu pairs at 5.89 Å", "energy_meV_per_magnetic_atom": 0.1}, {"order": "no moments", "energy_meV_per_magnetic_atom": 711}]}, "structure": {"cell": {"a": 8.331}, "sites": [["Rb", "8c", 0.25, 0.25, 0.25], ["Sc", "4a", 0, 0, 0], ["Pu", "4b", 0.5, 0.5, 0.5], ["O", "24e", 0.2578, 0, 0]], "relaxed_in": "r²SCAN", "starting_structure": "a calculated one from the Alexandria database"}, "ground_state": {"method": "r²SCAN", "program": "dft", "energy_above_hull_meV_per_atom": 30}, "notes_on_the_results": {"notes": ["By their coarse meshes of k-points, the list's energies can be several meV off.", "Spins are opposed in half of the Pu–Pu pairs at 5.89 Å and in all at 8.33 Å. The spins form alternating (111) layers, 4.8 Å apart.", "This is the lowest state found from four collinear starts. The list's distances and energies, per Pu, are from rougher runs with fewer k-points, on the structure relaxed from parallel spins. With the full k-points, and relaxed only where that promised a gain, this state lies 2.5 meV per Pu below parallel spins. Relaxing this order promised next to no gain, so its structure is the one to which the parallel start relaxed. In the list, the state at +711 is a metal."]}}